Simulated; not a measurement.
{"formula": "BiMnGeO5", "space_group": "C2/c", "property": "magnetic ground state among collinear orders", "method": {"name": "r²SCAN+U (U = 1.7 eV on Mn)", "program": "dft", "known_error": "On oxides and halides with a U in our tests, it told rightly whether a magnet has a net moment or is an antiferromagnet in 158 of 184, missed measured ordered moments by 0.3 μB on average, and gave an order to 10 of 11 that really have none. Its competing phases and elements may have used one too. Put on one zero, their energies agreed within 0.13 meV per atom in nine of ten, but about one magnetic run in fifty ended in another state."}, "notes": ["The moments are spins alone, and a site's is that within a sphere whose radius is about 0.4 of its atom's shortest bond.", "The values with spin–orbit coupling rest on a further run, with no atom moved and the spins started along c. All the others leave it out.", "In our tests on oxides, the gap in r²SCAN with a U missed measured ones by 0.5 eV on average, and was about as often too wide as too narrow."], "caution": "Some of these results are doubtful; see the notes after them.", "structure": {"cell": {"a": 6.609, "b": 9.536, "c": 6.959, "beta": 113.32}, "sites": [["Bi", "4e", 0, 0.3063, 0.25], ["Mn", "4a", 0, 0, 0], ["Ge", "4e", 0, 0.6619, 0.25], ["O", "4e", 0, 0.0797, 0.25], ["O", "8f", 0.1079, 0.2287, 0.6084], ["O", "8f", 0.1966, 0.4447, 0.9354]], "relaxed_in": "r²SCAN+U (U = 1.7 eV on Mn)", "starting_structure": "a calculated one from the Alexandria database"}, "values": {"magnetic_order": "antiferromagnetic", "kind_of_order_is_decided_in_this_method": true, "net_moment_μB_per_formula_unit": 0.0, "site_moments_μB": {"Mn": [3.33, -3.33]}, "with_spin_orbit": {"sizes_of_spin_moments_μB": {"Mn": 3.32}}, "without_it_on_the_same_k_points": {"sizes_of_spin_moments_μB": {"Mn": 3.33}}, "list_of_orders": [{"order": "the ground state's order (spins opposed in none of the Mn–Mn pairs at 3.48 Å and all at 5.80 Å)", "energy_meV_per_magnetic_atom": -2.6}, {"order": "spins opposed in none of the Mn–Mn pairs at 3.48 Å and half at 5.80 Å", "energy_meV_per_magnetic_atom": -0.9}, {"order": "parallel spins", "energy_meV_per_magnetic_atom": 0}, {"order": "spins opposed in half of the Mn–Mn pairs at 3.48 Å and half at 5.80 Å", "energy_meV_per_magnetic_atom": 4.6}, {"order": "spins opposed in all of the Mn–Mn pairs at 3.48 Å and none at 5.80 Å", "energy_meV_per_magnetic_atom": 8.3}]}, "ground_state": {"method": "r²SCAN+U", "program": "dft", "energy_above_hull_meV_per_atom": 16}, "notes_on_the_results": {"notes": ["By their coarse meshes of k-points, the list's energies can be several meV off.", "Spins are parallel out to 3.48 Å, and opposed in all of the Mn–Mn pairs at 5.80 Å and in all at 6.05 Å. The spins form alternating (010) layers, 4.8 Å apart.", "This is the lowest state found from nine collinear starts. The list's distances and energies, per Mn, are from rougher runs with fewer k-points, on the structure relaxed from parallel spins. With the full k-points, and relaxed only where that promised a gain, this state lies 2.6 meV per Mn below parallel spins. Relaxing this order promised next to no gain, so its structure is the one to which the parallel start relaxed. The list leaves out further states, from +4.6 up.", "The electrons with a U may settle in several states, and this is the lowest that a search found in this cell."]}}